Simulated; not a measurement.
{"formula": "TaVAl", "space_group": "Imma", "property": "orbital make-up of the electronic states", "method": {"name": "r²SCAN, with Löwdin's projections of the states", "program": "our DFT code", "known_error": "In our tests on 61 crystals, our DFT code and VASP agreed within 0.05 eV on a centre and 1 point on a share nine times in ten, but another choice of orbitals often changes a share by 10 to 60% of itself, and typically moves a centre by 0.1 eV, or by 0.3 for an early metal's d and 0.7 for a metal's p."}, "notes": ["Our DFT code projects the states on free atoms' orbitals, made orthogonal by Löwdin's method, and our own script averages over energy, so counts and shares are approximate.", "A shell's centre is the mean energy of the middle 80% of its filled states, over all its element's atoms, and its marks are the means around their 10% and 90% points. Its count includes its share of the bonds, so a formally empty shell has one too.", "Energies are from the Fermi level, and states are counted down to −17 eV. A shell may have gaps between its marks, so its centre is a mean and needn't be a level. Weight in a distant band can pull a mark far out, and the centre too.", "Densities of states are of both spins, and are converged to about 5%, except beside narrow peaks and in dips. Those at the Fermi level are averaged over about 0.1 eV, so beside a steep edge they take in its tail.", "The rest of the states lies in shells that aren't named, such as most elements' outer s, or in no orbital, as between the atoms. Most metals' empty p shells aren't projected on, so their neighbours' counts and shares take in part of that weight.", "These states are calculated without spin–orbit coupling, which would split Ta 5d."], "caution": "The crystal's structure or ground state is in some doubt; see the notes after the results.", "structure": {"cell": {"a": 4.975, "b": 5.081, "c": 7.325}, "sites": [["Ta", "4e", 0, 0.25, 0.6268], ["V", "4c", 0.25, 0.25, 0.25], ["Al", "4a", 0, 0, 0]], "relaxed_in": "r²SCAN", "starting_structure": "a calculated one from the Alexandria database"}, "values": {"filled_shells": {"Ta 5d": {"electrons_per_atom": 4.0, "centre_eV": -1.76, "lower_mark_eV": -4.3, "upper_mark_eV": -0.4}, "V 3d": {"electrons_per_atom": 4.0, "centre_eV": -1.45, "lower_mark_eV": -3.5, "upper_mark_eV": -0.4}, "Al 3p": {"electrons_per_atom": 2.5, "centre_eV": -3.11, "lower_mark_eV": -6.3, "upper_mark_eV": -1.0}}, "states_at_the_fermi_level_per_eV_per_atom": 0.65, "mean_states_per_eV_per_atom_in_ranges_from_the_fermi_level": {"−1.5 to 0 eV": 1.17, "−0.3 to 0 eV": 0.69, "0 to 0.3 eV": 0.68, "0 to 1.5 eV": 0.71}, "shares_at_the_fermi_level_percent": {"V 3d": 43, "Ta 5d": 40, "Al 3p": 7, "the rest": 11}, "states_at_the_fermi_level_per_eV_per_atom_of_its_element": {"Ta 5d": 0.78, "V 3d": 0.83, "Al 3p": 0.14}}, "ground_state": {"method": "r²SCAN", "program": "our DFT code", "energy_above_hull_meV_per_atom": 70, "magnetic_order": "antiferromagnetic"}, "notes_on_the_results": {"notes": ["Within 1.5 eV of the Fermi level the density of states, per eV and atom and averaged over about 0.1 eV, is highest (1.70) at −1.25 eV. It stays above half of that from −2.18 to −0.28 eV, which reaches beyond those 1.5 eV. Within 1.5 eV of the Fermi level it is lowest (0.59) at +0.50 eV.", "The remaining notes are on the crystal's structure and ground state.", "Another structure of this formula, one built by analogy with a form of TaZnAl, in space group Amm2, lies 9 meV per atom below the crystal.", "Only some starts reach its moments, and DFT often gives such a metal moments that the real one lacks, so this one's may not be real."]}, "run_times": {"this_property": ["Our DFT code, r²SCAN single point with density of states (12 atoms, 245 k-points, 1,521-point k-mesh for the density of states, spin-polarised): 33 s on 16 vCPUs (AMD EPYC)."]}}